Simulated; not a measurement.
{"formula": "Fe3RhO", "space_group": "Pm-3m", "property": "magnetic moments under pressure", "method": {"name": "r²SCAN, from cells of slightly less and more volume with the shape and atoms relaxed, at 0 K", "program": "dft", "known_error": "In our tests of r²SCAN on three strongly magnetic metals, the net moment's fall with pressure was within 12% of the measured one in two of them, but three times too small in YFe₂, and in 29 crystals whose d ln m/d ln V was 1 or more, another meta-GGA found no magnetic order in half, and typically differed by a factor of two in the rest."}, "notes": ["The remaining notes are on the crystal's structure and ground state.", "r²SCAN can give a metal moments that are too large, or that the real one lacks, and can choose the wrong order."], "caution": "Some of these results are doubtful; see the notes after them.", "structure": {"cell": {"a": 3.88}, "sites": [["Fe", "3c", 0, 0.5, 0.5], ["Rh", "1a", 0, 0, 0], ["O", "1b", 0.5, 0.5, 0.5]], "relaxed_in": "r²SCAN", "starting_structure": "a calculated one from the Alexandria database"}, "values": {"log_moment_slope_with_log_volume": null, "hydrostatic_bulk_modulus_GPa": 142}, "ground_state": {"method": "r²SCAN", "program": "dft", "energy_above_hull_meV_per_atom": 392, "magnetic_order": "ferromagnetic"}, "notes_on_the_results": {"notes": ["With 2% less and more volume (steps of 0.02 in ln V), and the shape and atoms relaxed, in the same magnetic order, the pressure changes by +3.50 and −2.19 GPa, which is a bulk modulus of 142 GPa.", "The integral of the spin density's size, which is 2.12 μB per atom, changes by −1.10% when squeezed and by +2.14% when stretched. Those make no single slope, as where the spin state changes. The squeezed side alone gives a d ln m/d ln V of 0.55 and the stretched side 1.07, and neither counts as a result.", "Its elastic constants give a hydrostatic bulk modulus of 155 GPa instead, so the modulus and any slopes are rough.", "The remaining notes are on the crystal's structure and ground state.", "The ground state leaves out spin–orbit coupling, which is strong on Rh, and can change or remove the moments, and with them the order and any gap."]}, "run_times": {"this_property": ["r²SCAN relaxation in a fixed cell, 3 runs (5 atoms, 1,458 k-points, spin-polarised, 1 step): 12 s each on 4 vCPUs (Intel Xeon), summing to 36 s."]}}